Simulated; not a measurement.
{"formula": "CaNi2O4", "space_group": "I4_1/amd", "property": "phonon spectrum", "method": {"name": "harmonic phonons by finite displacements in r²SCAN+U", "program": "Our DFT code for the forces and phonopy 4.13 for the interpolation, with our own scripts for the force constants and sums", "known_error": "In our tests of r²SCAN, 11 of 136 crystals with a measured structure had an imaginary mode, and in 7 crystals whose lowest mode was at 20i to 73i cm⁻¹, VASP's lay within 9 cm⁻¹ of it."}, "notes": ["The force constants are from frozen waves at 4 distinct wavevectors, on a superlattice that is at least 11 Å across.", "The LO–TO splitting is from Born charges and ε∞ found by perturbation theory in our DFT code with PBEsol+U, on the crystal as relaxed in PBEsol+U, with a U of 6.2 eV on Ni, so the longitudinal modes and the highest frequency are less sure than the rest.", "The zone's boundary is listed only where a wave doubles the cell.", "The dispersion's lines are in the reciprocal axes of the conventional cell, and run from Γ up to the wave that doubles the primitive cell. A point with * is interpolated, which is least sure for the lowest branches, and can make a real mode imaginary. At ζ = 0 the longitudinal modes have their shift for that direction.", "A negative frequency is an imaginary one.", "Wavevectors q are in the reciprocal axes of the conventional cell.", "The remaining notes are on the crystal's structure and ground state.", "In our tests on oxides, the gap in r²SCAN with a U missed measured ones by 0.5 eV on average, and was about as often too wide as too narrow.", "r²SCAN+U can choose the wrong magnetic order, or give one to a crystal that really has none."], "caution": "Some of these results are doubtful; see the notes after them.", "structure": {"origin_choice": 2, "cell": {"a": 5.696, "c": 9.745}, "sites": [["Ca", "4a", 0, 0.75, 0.125], ["Ni", "8d", 0, 0, 0.5], ["O", "16h", 0, 0.0328, 0.2747]], "relaxed_in": "r²SCAN+U (U = 2.4 eV on Ni)", "starting_structure": "a calculated one from the Materials Project"}, "values": {"has_imaginary_modes": true, "most_imaginary_frequency_cm-1": -65, "most_imaginary_at": "q = (0, 0, 1)", "highest_frequency_cm-1": 675, "optical_frequencies_at_gamma_cm-1": [139, 139, 171, 171, 181, 185, 185, 208, 221, 221, 228, 230, 271, 271, 310, 318, 318, 334, 372, 391, 401, 409, 431, 431, 482, 482, 486, 491, 511, 511, 522, 529, 529, 598, 608, 629, 629, 640, 675], "frequencies_at_zone_boundary_cm-1": {"q = (0, 0, 1)": [-65, -65, 108, 108, 156, 156, 166, 166, 181, 181, 235, 235, 259, 259, 265, 265, 282, 282, 337, 337, 358, 358, 364, 364, 412, 412, 476, 476, 489, 489, 503, 503, 511, 511, 530, 530, 619, 619, 626, 626, 649, 649], "q = (1/2, 0, 1/2)": [45, 65, 108, 132, 137, 150, 181, 188, 189, 196, 199, 213, 214, 246, 257, 259, 286, 296, 337, 342, 349, 376, 376, 381, 406, 438, 440, 445, 463, 501, 506, 511, 514, 557, 573, 573, 576, 584, 621, 629, 655, 671], "q = (1/2, 1/2, 0)": [50, 50, 139, 139, 156, 156, 200, 200, 208, 208, 210, 210, 221, 221, 248, 248, 259, 259, 353, 353, 359, 359, 395, 395, 416, 416, 435, 435, 471, 471, 537, 537, 563, 563, 579, 579, 587, 587, 611, 611, 632, 632]}, "dispersion_cm-1": {"(ζ, 0, 0)": {"ζ = 0": [0, 0, 0, 139, 143, 171, 171, 181, 185, 186, 208, 221, 228, 230, 238, 271, 271, 310, 318, 318, 334, 372, 391, 401, 409, 431, 438, 482, 482, 486, 491, 511, 522, 529, 529, 553, 598, 608, 629, 640, 657, 675], "ζ = 1/2*": [-19, 79, 114, 131, 146, 161, 176, 185, 188, 194, 197, 198, 211, 246, 259, 266, 286, 292, 343, 347, 349, 371, 383, 385, 387, 434, 449, 454, 455, 501, 506, 512, 513, 553, 573, 576, 578, 588, 610, 638, 654, 670], "ζ = 1": [-65, -65, 108, 108, 156, 156, 166, 166, 181, 181, 235, 235, 259, 259, 265, 265, 282, 282, 337, 337, 358, 358, 364, 364, 412, 412, 476, 476, 489, 489, 503, 503, 511, 511, 530, 530, 619, 619, 626, 626, 649, 649]}, "(ζ, ζ, 0)": {"ζ = 0": [0, 0, 0, 139, 143, 171, 171, 181, 185, 186, 208, 221, 228, 230, 238, 271, 271, 310, 318, 318, 334, 372, 391, 401, 409, 431, 438, 482, 482, 486, 491, 511, 522, 529, 529, 553, 598, 608, 629, 640, 657, 675], "ζ = 1/4*": [48, 84, 100, 119, 155, 155, 172, 179, 191, 199, 199, 205, 225, 228, 243, 244, 301, 328, 329, 339, 349, 352, 370, 383, 400, 438, 450, 457, 467, 500, 516, 520, 524, 550, 554, 561, 587, 601, 617, 634, 645, 668], "ζ = 1/2": [50, 50, 139, 139, 156, 156, 200, 200, 208, 208, 210, 210, 221, 221, 248, 248, 259, 259, 353, 353, 359, 359, 395, 395, 416, 416, 435, 435, 471, 471, 537, 537, 563, 563, 579, 579, 587, 587, 611, 611, 632, 632]}, "(0, 0, ζ)": {"ζ = 0": [0, 0, 0, 139, 139, 171, 171, 181, 185, 185, 208, 221, 221, 228, 230, 271, 271, 310, 318, 334, 354, 372, 391, 401, 431, 431, 450, 482, 482, 486, 491, 511, 511, 522, 529, 529, 600, 608, 629, 629, 640, 675], "ζ = 1/2*": [21, 21, 97, 102, 102, 172, 172, 176, 189, 189, 225, 225, 235, 237, 241, 278, 278, 290, 334, 335, 356, 371, 377, 381, 420, 420, 461, 485, 489, 489, 491, 508, 508, 516, 531, 531, 608, 615, 627, 627, 641, 666], "ζ = 1": [-65, -65, 108, 108, 156, 156, 166, 166, 181, 181, 235, 235, 259, 259, 265, 265, 282, 282, 337, 337, 358, 358, 364, 364, 412, 412, 476, 476, 489, 489, 503, 503, 511, 511, 530, 530, 619, 619, 626, 626, 649, 649]}}, "density_of_states": {"bin_width_cm-1": 40, "percent_of_modes": [1, 3, 3, 6, 9, 11, 5, 3, 9, 7, 5, 6, 7, 7, 6, 7, 4], "percent_imaginary": 0.3}, "mean_frequency_cm-1": null, "zero_point_energy_meV_per_atom": null, "vibrational_entropy_J_per_K_mol_atoms": null, "isochoric_heat_capacity_J_per_K_mol_atoms": null}, "ground_state": {"method": "r²SCAN+U", "program": "our DFT code", "energy_above_hull_meV_per_atom": 99, "magnetic_order": "ferromagnetic"}, "notes_on_the_results": {"notes": ["There are imaginary modes at 1 of the 4 wavevectors that were calculated. The lowest calculated mode is 65i cm⁻¹ at the zone-boundary point q = (0, 0, 1). It has 40% of its kinetic energy on O, 37% on Ni and 23% on Ca, and moves the atoms mostly perpendicular to c. So the crystal would distort at 0 K, unless zero-point motion prevents it. Heat can make such a structure stable, which harmonic phonons can't show.", "The optical frequencies at Γ are without the shift of the longitudinal modes, which takes none above the highest.", "The sums over the modes don't count as values, since they need every mode to be real. With every imaginary mode, which is 0.3% of all, taken as a real one of the same size, the sums over the zone give a mean frequency of 362 cm⁻¹, a zero-point energy of 67.2 meV per atom, and at 298 K an entropy of 18.5 and a heat capacity of 19.0 J/(K·mol of atoms).", "The forces are those of its calculated ferromagnetic order at 0 K.", "The remaining notes are on the crystal's structure and ground state.", "Another structure of this formula, one from the Materials Project in space group Pnma, lies 90 meV per atom below the crystal.", "The gap depends on the magnetic order: on the k-points of the final runs in r²SCAN+U, an order with opposed spins at +3.0 meV per Ni has a gap about 0.4 eV wider than the given order's."]}, "run_times": {"this_property": ["Our DFT code, r²SCAN+U single point, 35 runs (spin-polarised): from 20 s (14 atoms, 8×8×8 k-mesh) to 3.0 min (28 atoms, 256 k-points) on 16 vCPUs, summing to 50 min.", "Our DFT code, PBEsol+U single point, 6 runs (14 atoms, spin-polarised): from 6 s (32 k-points, light settings) to 22 s (256 k-points) on 4 vCPUs (Intel Xeon), summing to 71 s.", "Our DFT code, PBEsol+U search for the lowest filling of the orbitals, 2 runs (14 atoms, 16 k-points, spin-polarised, light settings): 5 to 10 s each on 4 vCPUs (Intel Xeon).", "Our DFT code, PBEsol+U relaxation (14 atoms, 5×5×5 k-mesh, spin-polarised, 6 steps): 25 s on 4 vCPUs (Intel Xeon).", "Our DFT code, PBEsol+U single point with band energies (14 atoms, 245 k-points, bands at 93 k-points, spin-polarised): 8 s on 16 vCPUs (AMD EPYC).", "Our DFT code, PBEsol+U single point with band energies, 2 runs (14 atoms, 245 k-points, spin-polarised): 19 s (bands at 21 k-points) and 19 s (bands at 15 k-points) on 4 vCPUs (Intel Xeon).", "Our DFT code, PBEsol+U DFPT permittivity and Born charges with their ground state (14 atoms, 245 k-points, further k-points of its own for the field's response, spin-polarised): 1.8 min on 16 vCPUs (Intel Xeon).", "phonopy, phonon spectrum and thermal properties from given force constants (14 atoms): 8 s on 4 vCPUs (Intel Xeon).", "phonopy, phonon density of states from given force constants (14 atoms): 4 s on 4 vCPUs (Intel Xeon).", "phonopy, phonon dispersion from given force constants (14 atoms): 1 s on 4 vCPUs (Intel Xeon).", "Together these used 14 vCPU-hours."]}}